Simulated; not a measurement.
{"formula": "YScN2", "space_group": "R-3m", "property": "surface energy and band edges", "of": {"face": "(2 1 -3 4)", "termination": "YScN2, with YScN2 at 1.05 Å beneath it as cut"}, "method": {"name": "r²SCAN on a slab, with HSE06 for the band edges that are marked so", "program": "dft", "known_error": "In our tests on ten faces, ionisation energies were on average 0.4 eV off in HSE06 and 0.8 in r²SCAN, and up to 1.1 and 1.7 too low (MgO), and seven faces' affinities 0.3 and 0.4 eV off on average, and up to 0.9 and 1.2; the surface energy is untested."}, "notes": ["The cut breaks 12.1 Sc–N (2.31 Å) and 12.1 Y–N (2.40 Å) bonds per nm², for the two new faces together.", "The slab is bare and stoichiometric. A learned potential (PET-OMat) chose its cut and starting positions, from which r²SCAN relaxed it, with its middle held. A reconstruction may have been missed."], "caution": "The crystal's structure or ground state is in some doubt; see the notes after the results.", "structure": {"cell": {"a": 3.326, "c": 16.288}, "sites": [["Y", "3a", 0, 0, 0], ["Sc", "3b", 0, 0, 0.5], ["N", "6c", 0, 0, 0.2452]], "relaxed_in": "r²SCAN", "starting_structure": "a calculated one from the Materials Project", "slab": {"atoms": 60, "thickness_A": 15.8, "surface_cell": {"a": 5.76, "b": 8.8, "gamma": 77.4}}}, "values": {"surface_energy_J_per_m2": 1.77, "ionisation_energy_eV": 3.37, "electron_affinity_eV": 2.97, "ionisation_energy_hse06_eV": 3.72, "electron_affinity_hse06_eV": 2.76, "gap_at_face_eV": 0.41, "tensile_surface_stress_averaged_over_directions_N_per_m": 0.8, "outer_atoms_move_out_from_slab_middle_A": {"N": -0.14, "Y": 0.03, "Sc": -0.25}}, "ground_state": {"method": "r²SCAN", "program": "dft", "energy_above_hull_meV_per_atom": 59, "magnetic_order": "none"}, "notes_on_the_results": {"notes": ["The remaining notes are on the crystal's structure and ground state.", "In r²SCAN, a gap as narrow as this crystal's is often half the real one, or less."]}, "run_times": {"this_property": ["The learned potential PET-OMat, first guess at the structure, which DFT may not use (4 atoms): 9 s on 4 vCPUs (AMD EPYC).", "The learned potential PET-OMat, screening and relaxations of candidate slabs, 3 runs (at most 128 atoms): from 29 s (1 face) to 66 s (13 faces) on 16 vCPUs (AMD EPYC), summing to 2.1 min.", "r²SCAN relaxation in a fixed cell, 8 runs (cell with vacuum): from 14 s (28 atoms, 28 k-points, 4 steps) to 51 s (80 atoms, 12 k-points, 5 steps) on 16 vCPUs (AMD EPYC), summing to 4.4 min.", "r²SCAN single point, 11 runs (cell with vacuum): from 11 s (40 atoms, 6 k-points) to 66 s (80 atoms, 20 k-points) on 16 vCPUs (AMD EPYC), summing to 5.3 min.", "r²SCAN single point, 4 runs: from 8 s (4 atoms, 675 k-points) to 16 s (28 atoms, 15 k-points, cell with vacuum) on 4 vCPUs, summing to 45 s.", "r²SCAN single point with band energies, 4 runs (cell with vacuum): from 34 s (40 atoms, 45 k-points, bands at 28 k-points) to 89 s (80 atoms, 20 k-points, bands at 20 k-points) on 16 vCPUs (AMD EPYC), summing to 4.6 min.", "r²SCAN single point with band energies, 2 runs (4 atoms, bands at 1 k-point): 4 s (256 k-points) and 5 s (432 k-points) on 4 vCPUs (AMD EPYC).", "HSE06 single point (4 atoms, 256 k-points): 5 s on 16 vCPUs (AMD EPYC).", "HSE06 single point, 4 runs (cell with vacuum): from 28 s (28 atoms, 15 k-points) to 1.7 min (56 atoms, 6 k-points) on 16 vCPUs (AMD EPYC), summing to 4.8 min.", "Together these used 5.7 vCPU-hours.", "These runs were for 4 cuts of its faces together."]}}